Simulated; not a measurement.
{"formula": "CsAuCl3", "space_group": "I4/mmm", "property": "an insulator's gap by self-consistent GW, the same whatever the starting functional", "method": {"name": "QSGW, starting from the crystal as relaxed in r²SCAN+rVV10", "program": "VASP 6.6.1; our DFT code", "as_run": ["QSGW, by VASP on top of our DFT code's G₀W₀, on the structure that r²SCAN+rVV10 relaxed in our DFT code, without spin–orbit coupling or phonons. Starting from HSE06, the levels and orbitals are iterated in both G and the screening."], "by_quantity": ["band gap, least direct gap: QSGW"], "in_general": "Quasiparticle self-consistent GW iterates the levels and orbitals until they reproduce themselves, so it doesn't depend on the starting functional. Its screening lacks the attraction between electrons and holes and is too weak, so its gaps were 0.55 eV wider than measured ones on average over 154 crystals (Großmann and colleagues, 2025). Spin–orbit coupling and phonons, which both narrow gaps, are left out. Our DFT code calculates the first step and VASP the further cycles. Our own scripts extrapolate the first step in plane waves and k-points, add the cycles' change, corrected for their coarse mesh, and interpolate onto denser bands."}, "notes": ["QSGW, by VASP on top of our DFT code's G₀W₀, on the structure that r²SCAN+rVV10 relaxed in our DFT code, without spin–orbit coupling or phonons. Starting from HSE06, the levels and orbitals are iterated in both G and the screening."], "values": {"band_gap_by_QSGW_in_eV": 1.61, "least_direct_gap_by_QSGW_in_eV": 1.64}, "structure": {"cell": {"a": 7.342, "c": 10.799}, "sites": [["Cs", "4d", 0, 0.5, 0.25], ["Au", "2a", 0, 0, 0], ["Au", "2b", 0, 0, 0.5], ["Cl", "4e", 0, 0, 0.2143], ["Cl", "8h", 0.2744, 0.2744, 0]], "relaxed_in": "r²SCAN+rVV10", "starting_structure": "a measured one from the Crystallography Open Database"}, "notes_on_the_results": {"notes": ["Band gap by QSGW: 1.61 eV, indirect, from a point near k = (0.4, 0, 0) to the zone-boundary point k = (0.5, 0, 0.5). The least direct gap is 1.64 eV, at a point near k = (0.47, 0, 0). Other k-points, in another valley or along a flat band, lie so near an edge in energy that whether the gap is direct is too close to tell. Taken at face value, the conduction band is about as high at a point near k = (0.5, 0, 0) as at the zone-boundary point k = (0.5, 0, 0.5). Here k is in the reciprocal axes of the conventional cell.", "Between the two edge states HSE06 gives a gap of 0.99 eV, one step of GW from it gives 1.43 and QSGW gives 1.61.", "Spin–orbit coupling narrows r²SCAN's gap by 0.03 eV, which isn't included."], "on_the_method": {"caveats": ["The numerical error is about ±0.17 eV, its largest part from the first step's extrapolations."], "uncertainty_of_the_calculation": {"band gap": "0.17 eV"}}}, "run_times": {"this_calculation": ["Our DFT code, G₀W₀@HSE06 quasiparticle energies with their ground state (10 atoms, 16 k-points, 710 bands, 100 eV screening cutoff): 79 s on 4 vCPUs (AMD EPYC).", "Our DFT code, G₀W₀@HSE06 quasiparticle energies with their ground state (10 atoms, 4×4×4 k-mesh, 710 bands, 100 eV screening cutoff): 50 s on 16 vCPUs (AMD EPYC).", "Our DFT code, G₀W₀@r²SCAN quasiparticle energies with their ground state, 3 runs (10 atoms, 4 k-points): from 14 s (710 bands, 100 eV screening cutoff) to 2.0 min (1,450 bands, 165 eV screening cutoff) on 4 vCPUs (Intel Xeon), summing to 3.3 min.", "Our DFT code, G₀W₀@r²SCAN quasiparticle energies with their ground state (10 atoms, 4 k-points, 2,820 bands, 260 eV screening cutoff): 46 s on 16 vCPUs (AMD EPYC).", "Our DFT code, r²SCAN+rVV10 single point with band energies (10 atoms, 75 k-points, bands at 6 k-points): 8 s on 4 vCPUs (Intel Xeon).", "Our DFT code, r²SCAN single point, 2 runs (10 atoms): 6 s (3×3×3 k-mesh) and 9 s (5×5×5 k-mesh) on 4 vCPUs.", "Our DFT code, r²SCAN single point with band energies, 3 runs (10 atoms, 75 k-points): from 8 s (bands at 24 k-points) to 17 s (bands at 62 k-points) on 4 vCPUs, summing to 33 s.", "Our DFT code, r²SCAN+SOC single point with band energies (10 atoms, 75 k-points, with a search for the band edges over many further k-points): 11 s on 16 vCPUs (AMD EPYC)."]}}